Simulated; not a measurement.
{"formula": "Hf3NbZn12", "space_group": "P4/mmm", "property": "Bader charges", "method": {"name": "r²SCAN, with Bader's analysis of the density", "program": "our DFT code", "known_error": "In our tests on over 100 crystals, our DFT code's and VASP's mean charges of an element differed by 0.01 e in the median, and by about 0.3 e at most, in perchlorates, where our DFT code's match a calculation with all the electrons."}, "notes": ["Sites are numbered by element in the order of the structure's list, and are given only where an element's atoms differ by 0.05 e or more.", "A Bader charge is not an oxidation state: in a salt it's usually smaller, and in an alloy it also counts how the atoms share the space.", "Our own script averages the atoms' charges, and gives any maximum of the density on a bond between two like atoms of a non-metal or metalloid to those atoms.", "Electrons between the atoms, as in an electride, count as an atom's unless the density has a maximum there.", "The values leave out spin–orbit coupling."], "values": {"mean_charges_e": {"Hf": 1.37, "Nb": 0.81, "Zn": -0.41}, "charges_of_unlike_sites_e": {"Zn1": -0.48, "Zn2": -0.24, "Zn3": -0.49, "Zn4": -0.44, "Zn5": -0.37}, "mean_basin_volumes_Å3": {"Hf": 14.8, "Nb": 15.8, "Zn": 15.9}}, "structure": {"cell": {"a": 3.964, "c": 15.967}, "sites": [["Hf", "1a", 0, 0, 0], ["Hf", "2g", 0, 0, 0.2537], ["Nb", "1b", 0, 0, 0.5], ["Zn", "1c", 0.5, 0.5, 0], ["Zn", "1d", 0.5, 0.5, 0.5], ["Zn", "2h", 0.5, 0.5, 0.2529], ["Zn", "4i", 0, 0.5, 0.1267], ["Zn", "4i", 0, 0.5, 0.38]], "relaxed_in": "r²SCAN", "starting_structure": "a calculated one from the Alexandria database"}, "ground_state": {"method": "r²SCAN", "program": "our DFT code", "energy_above_hull_meV_per_atom": 21, "magnetic_order": "none"}, "run_times": {"this_property": ["Our DFT code, r²SCAN single point with Bader charges (16 atoms, 864 k-points): 27 s on 16 vCPUs (AMD EPYC)."]}}